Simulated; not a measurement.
{"formula": "FrLiCdO2", "space_group": "C2/m", "property": "orbital make-up of the electronic states", "method": {"name": "r²SCAN, with Löwdin's projections of the states", "program": "our DFT code", "known_error": "In our tests on 61 crystals, our DFT code and VASP agreed within 0.05 eV on a centre and 1 point on a share nine times in ten, but another choice of orbitals often changes a share by 10 to 60% of itself, and typically moves a centre by 0.1 eV, or by 0.3 for an early metal's d and 0.7 for a metal's p."}, "notes": ["Our DFT code projects the states on free atoms' orbitals, made orthogonal by Löwdin's method, and our own script averages over energy, so counts and shares are approximate.", "A shell's centre is the mean energy of the middle 80% of its filled states, over all its element's atoms, and its marks are the means around their 10% and 90% points. Its count includes its share of the bonds, so a formally empty shell has one too.", "What a shell has below the lowest energy that is counted, as in the 2s bands of N, O and F, is left out, so its count can be short.", "In our tests against measurement (in arXiv:1505.05245 and arXiv:2007.11150), r²SCAN put the d states of Zn and Cd 1.6 to 3.2 eV too high.", "Energies are from the valence-band top, and states are counted down to −12 eV, or −17 for Cd 4d. A shell may have gaps between its marks, so its centre is a mean and needn't be a level. Weight in a distant band can pull a mark far out, and the centre too.", "The shares of the highest filled and the lowest empty state are means over any states that are degenerate with them. Those within 0.3 eV can differ, since a flatter band nearby can outweigh that state.", "The values leave out spin–orbit coupling.", "The remaining notes are on the crystal's structure and ground state.", "Nearly all the compounds of Fr from which the hull is built are copies of like elements' compounds, so a missing competing phase is likelier than usual.", "The gap of an oxide of Zn, Cd, In or tetravalent Sn in r²SCAN is often half the real one."], "caution": "Some of these results are doubtful; see the notes after them.", "values": {"filled_shells": {"Cd 4d": {"electrons_per_atom": 10.0, "centre_eV": -6.77, "lower_mark_eV": -7.3, "upper_mark_eV": -5.7}, "O 2p": {"electrons_per_atom": 5.4, "centre_eV": -1.22, "lower_mark_eV": -3.7, "upper_mark_eV": -0.3}}, "shares_within_0.3_eV_of_the_valence_band_top_percent": {"O 2p": 90, "Cd 4d": 6, "the rest": 4}, "shares_within_0.3_eV_of_the_conduction_band_bottom_percent": {"O 2p": 14, "Cd 4d": 1, "the rest": 85}, "shares_of_the_highest_filled_state_percent": {"O 2p": 90, "Cd 4d": 6, "the rest": 4}, "shares_of_the_lowest_empty_state_percent": {"O 2p": 11, "Cd 4d": 1, "the rest": 89}}, "structure": {"cell": {"a": 11.558, "b": 3.726, "c": 8.587, "beta": 101.35}, "sites": [["Fr", "4i", 0.1581, 0, 0.1476], ["Li", "4i", 0.1886, 0, 0.5432], ["Cd", "4i", 0.4524, 0, 0.3307], ["O", "4i", 0.1308, 0, 0.7653], ["O", "4i", 0.3605, 0, 0.5503]], "relaxed_in": "r²SCAN", "starting_structure": "a guess, made by putting other elements into another crystal's structure, with its cell estimated from like compounds, by learned potentials and a fit to DFT's volumes"}, "ground_state": {"method": "r²SCAN", "program": "our DFT code", "energy_above_hull_meV_per_atom": 0, "magnetic_order": "none"}, "notes_on_the_results": {"notes": ["The rest of the states lies in shells that aren't named, such as most elements' outer s, or in no orbital, as between the atoms. At the conduction-band bottom it is so large that the named shells are a poor description. Most metals' empty p shells aren't projected on, so their neighbours' counts and shares take in part of that weight."]}, "run_times": {"this_property": ["Our DFT code, r²SCAN single point with density of states (10 atoms, 147 k-points, 1,792-point k-mesh for the density of states): 20 s on 16 vCPUs (AMD EPYC)."]}}